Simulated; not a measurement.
{"series": "on several surfaces: InMe₃ binds at X–H and loses Me as CH₄", "what_changes": "the surface", "about": "These values are gathered from the members' own records, and the series may have further members that aren't given here. A pair of members is compared in the methods that have both. The methods disagree on it if two put it in opposite orders, each by more than any stated margin, and it's otherwise too close to tell if one is within that margin. Signs are counted likewise. A percentage is null where the mean size is within the margin. Agreement between methods doesn't show that they're right.", "quantities": [{"quantity": "the barrier from the lowest earlier minimum on the surface to the saddle, in eV", "methods_and_checks": [{"for": ["4H-SiC(0001), with one H on each top Si atom", "Si(110), with one H on each top Si atom", "Si(111), with one H on each top Si atom"], "about": "Plane-wave PAW DFT on slabs in VASP 6.6.1, with no zero-point terms. A learned potential proposed the structures, r²SCAN+rVV10 converged them, and any other method is a single point on those. This sort of step hasn't been checked against measurements. Where 17 of our saddles' energies from the gas were set against experiments, mostly for small molecules on silicon and metals, r²SCAN+rVV10 was off by 0.38 eV on average (70% of their mean size), and too low in 16. On the same structures the error was 0.30 eV (55%) in rev-vdW-DF2, 0.28 eV (51%) in RPBE. These checks, and any counts of repeated searches, are from calculations in our DFT code, another code. On our DFT code's structures for 81 cases, VASP's barriers and energies differed from that code's by a mean 0.016 eV in r²SCAN+rVV10 (1.4% of their mean size), by 0.009 eV or less in HSE06-D3(BJ) and RPBE (under 1%), and by 0.031 eV in rev-vdW-DF2 (3%). In the 38 quickest of 64 cases that were repeated whole, r²SCAN+rVV10's values differed by a median 0.013 eV (1%). But three of those searches ended with another path or site, and had values up to fourfold, or 1.5 eV, apart. RPBE has no dispersion term, so can put a state that dispersion binds, as it does a large adsorbed molecule, far too high. The methods' agreement is therefore also counted without it. A value “on a cluster” is a hybrid's on the slab, corrected to the named method on a cluster that is cut from it, and so isn't independent of that hybrid's."}, {"for": ["4H-SiC(0001), with one OH on each top Si atom", "Si(100)-(2×1), with one OH and one H on each dimer, and every OH on the same side of the row", "Si(111), with one OH on each top Si atom", "amorphous SiO₂ with 4.1 OH per nm²", "dried amorphous SiO₂, with strained, exposed Si and 1.4 free OH per nm²", "α-cristobalite SiO₂(101) with 2.4 OSiMe₃ and 2.4 OH per nm²", "α-cristobalite SiO₂(101) with 4.9 NH₂ per nm²", "β-Si₃N₄(0001) with 6.0 OH and 6.0 NH per nm²"], "about": "Plane-wave PAW DFT on slabs in VASP 6.6.1, with no zero-point terms. A learned potential proposed the structures, r²SCAN+rVV10 converged them, and any other method is a single point on those. This sort of step missed our check against measurements. Against 4 measured apparent activation energies, of silanes with silica's OH and of water with Al–CH₃, with zero-point terms added, r²SCAN+rVV10 was off by 0.27 eV on average (31% of their mean size), and too low in 2. On the same structures the error was 0.26 eV (30%) in HSE06-D3(BJ), 0.28 eV (33%) in rev-vdW-DF2, 0.48 eV (56%) in RPBE. Of 5 differences over 0.3 eV between those cases, r²SCAN+rVV10 had the right sign in 3, and was off by 0.45 eV (55%) on average. One reference was measured in supercritical CO₂, and one is our slope through two measured rates. No barrier of a metal precursor, or on a nitride, was checked. As a rough test of energies, one molecule's ligand exchanges in r²SCAN+rVV10 released this share of a whole cycle's measured heat, which includes the film's condensation: 72% for Al₂O₃. These checks, and any counts of repeated searches, are from calculations in our DFT code, another code. On our DFT code's structures for 81 cases, VASP's barriers and energies differed from that code's by a mean 0.016 eV in r²SCAN+rVV10 (1.4% of their mean size), by 0.009 eV or less in HSE06-D3(BJ) and RPBE (under 1%), and by 0.031 eV in rev-vdW-DF2 (3%). In the 38 quickest of 64 cases that were repeated whole, r²SCAN+rVV10's values differed by a median 0.013 eV (1%). But three of those searches ended with another path or site, and had values up to fourfold, or 1.5 eV, apart. RPBE has no dispersion term, so can put a state that dispersion binds, as it does a large adsorbed molecule, far too high. The methods' agreement is therefore also counted without it. A value “on a cluster” is a hybrid's on the slab, corrected to the named method on a cluster that is cut from it, and so isn't independent of that hybrid's."}, {"for": ["GaN(10-10), with one NH₂ on each top Ga and one H on each top N", "amorphous HfO₂ with 6.7 OH per nm²", "amorphous Si₃N₄ with 4.3 NH₂ and 4.3 NH per nm²", "chlorinated α-Al₂O₃(0001), with 5.1 terminal Cl and 5.1 bridging OH per nm²", "hydroxylated MgO(111), with 13.1 bridging OH per nm²", "hydroxylated monoclinic HfO₂(001), with 7.6 bridging OH per nm²", "hydroxylated monoclinic ZrO₂(-111), with 4.5 bridging OH per nm²", "hydroxylated monoclinic ZrO₂(001), with 7.5 bridging OH per nm²", "hydroxylated α-Al₂O₃(0001), with 5.1 terminal OH and 5.1 bridging OH per nm²"], "about": "Plane-wave PAW DFT on slabs in VASP 6.6.1, with no zero-point terms. A learned potential proposed the structures, r²SCAN+rVV10 converged them, and any other method is a single point on those. This sort of step missed our check against measurements. Against 4 measured apparent activation energies, of silanes with silica's OH and of water with Al–CH₃, with zero-point terms added, r²SCAN+rVV10 was off by 0.27 eV on average (31% of their mean size), and too low in 2. On the same structures the error was 0.26 eV (30%) in HSE06-D3(BJ), 0.28 eV (33%) in rev-vdW-DF2, 0.48 eV (56%) in RPBE. Of 5 differences over 0.3 eV between those cases, r²SCAN+rVV10 had the right sign in 3, and was off by 0.45 eV (55%) on average. One reference was measured in supercritical CO₂, and one is our slope through two measured rates. No barrier of a metal precursor, or on a nitride, was checked. As a rough test of energies, one molecule's ligand exchanges in r²SCAN+rVV10 released this share of a whole cycle's measured heat, which includes the film's condensation: 72% for Al₂O₃. These checks, and any counts of repeated searches, are from calculations in our DFT code, another code. On our DFT code's structures for 81 cases, VASP's barriers and energies differed from that code's by a mean 0.016 eV in r²SCAN+rVV10 (1.4% of their mean size), by 0.009 eV or less in HSE06-D3(BJ) and RPBE (under 1%), and by 0.031 eV in rev-vdW-DF2 (3%). In the 38 quickest of 64 cases that were repeated whole, r²SCAN+rVV10's values differed by a median 0.013 eV (1%). But three of those searches ended with another path or site, and had values up to fourfold, or 1.5 eV, apart. RPBE has no dispersion term, so can put a state that dispersion binds, as it does a large adsorbed molecule, far too high. The methods' agreement is therefore also counted without it."}], "members": [{"member": "4H-SiC(0001), with one H on each top Si atom", "r²SCAN+rVV10": 1.69, "CCSD(T) on a cluster": 1.96, "HSE06-D3(BJ)": 1.73, "rev-vdW-DF2": 1.61, "RPBE": 1.98, "ωB97M-V on a cluster": 2.02}, {"member": "4H-SiC(0001), with one OH on each top Si atom", "r²SCAN+rVV10": 0.54, "CCSD(T) on a cluster": 0.7, "HSE06-D3(BJ)": 0.63, "rev-vdW-DF2": 0.56, "RPBE": 0.81, "ωB97M-V on a cluster": 0.66}, {"member": "GaN(10-10), with one NH₂ on each top Ga and one H on each top N", "note": "Its value was withheld."}, {"member": "Si(100)-(2×1), with one OH and one H on each dimer, and every OH on the same side of the row", "r²SCAN+rVV10": 0.64, "CCSD(T) on a cluster": 0.8, "HSE06-D3(BJ)": 0.68, "rev-vdW-DF2": 0.58, "RPBE": 0.39, "ωB97M-V on a cluster": 0.79}, {"member": "Si(110), with one H on each top Si atom", "r²SCAN+rVV10": 1.21, "CCSD(T) on a cluster": 1.52, "HSE06-D3(BJ)": 1.28, "rev-vdW-DF2": 1.18, "RPBE": 1.38, "ωB97M-V on a cluster": 1.55}, {"member": "Si(111), with one H on each top Si atom", "r²SCAN+rVV10": 1.08, "CCSD(T) on a cluster": 1.38, "HSE06-D3(BJ)": 1.15, "rev-vdW-DF2": 1.05, "RPBE": 1.34, "ωB97M-V on a cluster": 1.43}, {"member": "Si(111), with one OH on each top Si atom", "r²SCAN+rVV10": 0.61, "HSE06-D3(BJ)": 0.67, "rev-vdW-DF2": 0.58, "RPBE": 0.61, "ωB97M-V on a cluster": 0.78}, {"member": "amorphous HfO₂ with 6.7 OH per nm²", "note": "It lies at whichever site of one amorphous patch its own search chose, so a difference from another member can be that of their sites.", "r²SCAN+rVV10": 0.45, "HSE06-D3(BJ)": 0.51, "rev-vdW-DF2": 0.37, "RPBE": 0.8}, {"member": "amorphous SiO₂ with 4.1 OH per nm²", "note": "It lies at whichever site of one amorphous patch its own search chose, so a difference from another member can be that of their sites.", "r²SCAN+rVV10": 0.21, "CCSD(T) on a cluster": 0.34, "HSE06-D3(BJ)": 0.21, "rev-vdW-DF2": 0.13, "RPBE": 0.47, "ωB97M-V on a cluster": 0.31}, {"member": "amorphous Si₃N₄ with 4.3 NH₂ and 4.3 NH per nm²", "note": "It lies at whichever site of one amorphous patch its own search chose, so a difference from another member can be that of their sites.", "r²SCAN+rVV10": 1.15, "HSE06-D3(BJ)": 1.25, "rev-vdW-DF2": 1.09, "RPBE": 1.01}, {"member": "chlorinated α-Al₂O₃(0001), with 5.1 terminal Cl and 5.1 bridging OH per nm²", "note": "No path was found."}, {"member": "dried amorphous SiO₂, with strained, exposed Si and 1.4 free OH per nm²", "note": "It lies at whichever site of one amorphous patch its own search chose, so a difference from another member can be that of their sites.", "r²SCAN+rVV10": 0.46, "CCSD(T) on a cluster": 0.67, "HSE06-D3(BJ)": 0.54, "rev-vdW-DF2": 0.44, "RPBE": 0.66, "ωB97M-V on a cluster": 0.65}, {"member": "hydroxylated MgO(111), with 13.1 bridging OH per nm²", "r²SCAN+rVV10": 0.82, "HSE06-D3(BJ)": 0.91, "rev-vdW-DF2": 0.83, "RPBE": 1.03}, {"member": "hydroxylated monoclinic HfO₂(001), with 7.6 bridging OH per nm²", "r²SCAN+rVV10": 0.49, "HSE06-D3(BJ)": 0.59, "rev-vdW-DF2": 0.49, "RPBE": 0.58}, {"member": "hydroxylated monoclinic ZrO₂(-111), with 4.5 bridging OH per nm²", "r²SCAN+rVV10": 0.81, "HSE06-D3(BJ)": 0.87, "rev-vdW-DF2": 0.65, "RPBE": 0.47}, {"member": "hydroxylated monoclinic ZrO₂(001), with 7.5 bridging OH per nm²", "r²SCAN+rVV10": 0.52, "HSE06-D3(BJ)": 0.6, "rev-vdW-DF2": 0.43, "RPBE": 0.41}, {"member": "hydroxylated α-Al₂O₃(0001), with 5.1 terminal OH and 5.1 bridging OH per nm²", "note": "Its own record lists a doubt.", "r²SCAN+rVV10": 0.53, "HSE06-D3(BJ)": 0.6, "rev-vdW-DF2": 0.46, "RPBE": 0.65}, {"member": "α-cristobalite SiO₂(101) with 2.4 OSiMe₃ and 2.4 OH per nm²", "r²SCAN+rVV10": 0.71, "CCSD(T) on a cluster": 0.92, "HSE06-D3(BJ)": 0.76, "rev-vdW-DF2": 0.65, "RPBE": 0.64, "ωB97M-V on a cluster": 0.89}, {"member": "α-cristobalite SiO₂(101) with 4.9 NH₂ per nm²", "r²SCAN+rVV10": 1.26, "CCSD(T) on a cluster": 1.52, "HSE06-D3(BJ)": 1.38, "rev-vdW-DF2": 1.26, "RPBE": 1.41, "ωB97M-V on a cluster": 1.52}, {"member": "β-Si₃N₄(0001) with 6.0 OH and 6.0 NH per nm²", "r²SCAN+rVV10": 0.6, "CCSD(T) on a cluster": 0.8, "HSE06-D3(BJ)": 0.65, "rev-vdW-DF2": 0.52, "RPBE": 0.57, "ωB97M-V on a cluster": 0.77}], "agreement": {"margin": 0.03, "all methods but CCSD(T) on a cluster and RPBE and ωB97M-V on a cluster": {"on_each_member's_sign": {"agree": 18, "disagree": 0}, "on_each_pair's_order": {"agree": 134, "disagree": 1, "too_close_to_tell": 18}}, "all methods": {"on_each_member's_sign": {"agree": 18, "disagree": 0}, "on_each_pair's_order": {"agree": 99, "disagree": 33, "too_close_to_tell": 21}}, "HSE06-D3(BJ) against r²SCAN+rVV10": {"on_each_member's_sign": {"agree": 18, "disagree": 0}, "on_each_pair's_order": {"agree": 140, "disagree": 0, "too_close_to_tell": 13}, "mean_difference": 0.0683, "mean_absolute_difference_as_percent_of_the_mean_size": 8.9, "mean_absolute_difference_in_changes_between_members_as_percent_of_their_mean_size": 7.6}, "rev-vdW-DF2 against r²SCAN+rVV10": {"on_each_member's_sign": {"agree": 18, "disagree": 0}, "on_each_pair's_order": {"agree": 136, "disagree": 1, "too_close_to_tell": 16}, "mean_difference": -0.05, "mean_absolute_difference_as_percent_of_the_mean_size": 7.0, "mean_absolute_difference_in_changes_between_members_as_percent_of_their_mean_size": 12.1}, "RPBE against r²SCAN+rVV10": {"on_each_member's_sign": {"agree": 18, "disagree": 0}, "on_each_pair's_order": {"agree": 102, "disagree": 31, "too_close_to_tell": 20}, "mean_difference": 0.0794, "mean_absolute_difference_as_percent_of_the_mean_size": 24.0, "mean_absolute_difference_in_changes_between_members_as_percent_of_their_mean_size": 55.7}, "ωB97M-V on a cluster against r²SCAN+rVV10": {"on_each_member's_sign": {"agree": 11, "disagree": 0}, "on_each_pair's_order": {"agree": 50, "disagree": 0, "too_close_to_tell": 5}, "mean_difference": 0.215, "mean_absolute_difference_as_percent_of_the_mean_size": 26.2, "mean_absolute_difference_in_changes_between_members_as_percent_of_their_mean_size": 21.0}, "CCSD(T) on a cluster against r²SCAN+rVV10": {"on_each_member's_sign": {"agree": 10, "disagree": 0}, "on_each_pair's_order": {"agree": 42, "disagree": 0, "too_close_to_tell": 3}, "mean_difference": 0.221, "mean_absolute_difference_as_percent_of_the_mean_size": 26.3, "mean_absolute_difference_in_changes_between_members_as_percent_of_their_mean_size": 14.0}}}, {"quantity": "the largest rise on the whole way from the reactants to the products, any desorption included, in eV", "methods_and_checks": [{"for": ["4H-SiC(0001), with one H on each top Si atom", "Si(110), with one H on each top Si atom", "Si(111), with one H on each top Si atom"], "about": "Plane-wave PAW DFT on slabs in VASP 6.6.1, with no zero-point terms. A learned potential proposed the structures, r²SCAN+rVV10 converged them, and any other method is a single point on those. This sort of step hasn't been checked against measurements. Where 17 of our saddles' energies from the gas were set against experiments, mostly for small molecules on silicon and metals, r²SCAN+rVV10 was off by 0.38 eV on average (70% of their mean size), and too low in 16. On the same structures the error was 0.30 eV (55%) in rev-vdW-DF2, 0.28 eV (51%) in RPBE. These checks, and any counts of repeated searches, are from calculations in our DFT code, another code. On our DFT code's structures for 81 cases, VASP's barriers and energies differed from that code's by a mean 0.016 eV in r²SCAN+rVV10 (1.4% of their mean size), by 0.009 eV or less in HSE06-D3(BJ) and RPBE (under 1%), and by 0.031 eV in rev-vdW-DF2 (3%). In the 38 quickest of 64 cases that were repeated whole, r²SCAN+rVV10's values differed by a median 0.013 eV (1%). But three of those searches ended with another path or site, and had values up to fourfold, or 1.5 eV, apart. RPBE has no dispersion term, so can put a state that dispersion binds, as it does a large adsorbed molecule, far too high. The methods' agreement is therefore also counted without it. A value “on a cluster” is a hybrid's on the slab, corrected to the named method on a cluster that is cut from it, and so isn't independent of that hybrid's."}, {"for": ["4H-SiC(0001), with one OH on each top Si atom", "Si(100)-(2×1), with one OH and one H on each dimer, and every OH on the same side of the row", "Si(111), with one OH on each top Si atom", "amorphous SiO₂ with 4.1 OH per nm²", "dried amorphous SiO₂, with strained, exposed Si and 1.4 free OH per nm²", "α-cristobalite SiO₂(101) with 2.4 OSiMe₃ and 2.4 OH per nm²", "α-cristobalite SiO₂(101) with 4.9 NH₂ per nm²", "β-Si₃N₄(0001) with 6.0 OH and 6.0 NH per nm²"], "about": "Plane-wave PAW DFT on slabs in VASP 6.6.1, with no zero-point terms. A learned potential proposed the structures, r²SCAN+rVV10 converged them, and any other method is a single point on those. This sort of step missed our check against measurements. Against 4 measured apparent activation energies, of silanes with silica's OH and of water with Al–CH₃, with zero-point terms added, r²SCAN+rVV10 was off by 0.27 eV on average (31% of their mean size), and too low in 2. On the same structures the error was 0.26 eV (30%) in HSE06-D3(BJ), 0.28 eV (33%) in rev-vdW-DF2, 0.48 eV (56%) in RPBE. Of 5 differences over 0.3 eV between those cases, r²SCAN+rVV10 had the right sign in 3, and was off by 0.45 eV (55%) on average. One reference was measured in supercritical CO₂, and one is our slope through two measured rates. No barrier of a metal precursor, or on a nitride, was checked. As a rough test of energies, one molecule's ligand exchanges in r²SCAN+rVV10 released this share of a whole cycle's measured heat, which includes the film's condensation: 72% for Al₂O₃. These checks, and any counts of repeated searches, are from calculations in our DFT code, another code. On our DFT code's structures for 81 cases, VASP's barriers and energies differed from that code's by a mean 0.016 eV in r²SCAN+rVV10 (1.4% of their mean size), by 0.009 eV or less in HSE06-D3(BJ) and RPBE (under 1%), and by 0.031 eV in rev-vdW-DF2 (3%). In the 38 quickest of 64 cases that were repeated whole, r²SCAN+rVV10's values differed by a median 0.013 eV (1%). But three of those searches ended with another path or site, and had values up to fourfold, or 1.5 eV, apart. RPBE has no dispersion term, so can put a state that dispersion binds, as it does a large adsorbed molecule, far too high. The methods' agreement is therefore also counted without it. A value “on a cluster” is a hybrid's on the slab, corrected to the named method on a cluster that is cut from it, and so isn't independent of that hybrid's."}, {"for": ["GaN(10-10), with one NH₂ on each top Ga and one H on each top N", "amorphous HfO₂ with 6.7 OH per nm²", "amorphous Si₃N₄ with 4.3 NH₂ and 4.3 NH per nm²", "chlorinated α-Al₂O₃(0001), with 5.1 terminal Cl and 5.1 bridging OH per nm²", "hydroxylated MgO(111), with 13.1 bridging OH per nm²", "hydroxylated monoclinic HfO₂(001), with 7.6 bridging OH per nm²", "hydroxylated monoclinic ZrO₂(-111), with 4.5 bridging OH per nm²", "hydroxylated monoclinic ZrO₂(001), with 7.5 bridging OH per nm²", "hydroxylated α-Al₂O₃(0001), with 5.1 terminal OH and 5.1 bridging OH per nm²"], "about": "Plane-wave PAW DFT on slabs in VASP 6.6.1, with no zero-point terms. A learned potential proposed the structures, r²SCAN+rVV10 converged them, and any other method is a single point on those. This sort of step missed our check against measurements. Against 4 measured apparent activation energies, of silanes with silica's OH and of water with Al–CH₃, with zero-point terms added, r²SCAN+rVV10 was off by 0.27 eV on average (31% of their mean size), and too low in 2. On the same structures the error was 0.26 eV (30%) in HSE06-D3(BJ), 0.28 eV (33%) in rev-vdW-DF2, 0.48 eV (56%) in RPBE. Of 5 differences over 0.3 eV between those cases, r²SCAN+rVV10 had the right sign in 3, and was off by 0.45 eV (55%) on average. One reference was measured in supercritical CO₂, and one is our slope through two measured rates. No barrier of a metal precursor, or on a nitride, was checked. As a rough test of energies, one molecule's ligand exchanges in r²SCAN+rVV10 released this share of a whole cycle's measured heat, which includes the film's condensation: 72% for Al₂O₃. These checks, and any counts of repeated searches, are from calculations in our DFT code, another code. On our DFT code's structures for 81 cases, VASP's barriers and energies differed from that code's by a mean 0.016 eV in r²SCAN+rVV10 (1.4% of their mean size), by 0.009 eV or less in HSE06-D3(BJ) and RPBE (under 1%), and by 0.031 eV in rev-vdW-DF2 (3%). In the 38 quickest of 64 cases that were repeated whole, r²SCAN+rVV10's values differed by a median 0.013 eV (1%). But three of those searches ended with another path or site, and had values up to fourfold, or 1.5 eV, apart. RPBE has no dispersion term, so can put a state that dispersion binds, as it does a large adsorbed molecule, far too high. The methods' agreement is therefore also counted without it."}], "members": [{"member": "4H-SiC(0001), with one H on each top Si atom", "r²SCAN+rVV10": 1.69, "CCSD(T) on a cluster": 1.96, "HSE06-D3(BJ)": 1.73, "rev-vdW-DF2": 1.61, "RPBE": 2.19, "ωB97M-V on a cluster": 2.02}, {"member": "4H-SiC(0001), with one OH on each top Si atom", "r²SCAN+rVV10": 0.54, "CCSD(T) on a cluster": 0.7, "HSE06-D3(BJ)": 0.63, "rev-vdW-DF2": 0.56, "RPBE": 1.16, "ωB97M-V on a cluster": 0.66}, {"member": "GaN(10-10), with one NH₂ on each top Ga and one H on each top N", "note": "Its value was withheld."}, {"member": "Si(100)-(2×1), with one OH and one H on each dimer, and every OH on the same side of the row", "r²SCAN+rVV10": 0.64, "CCSD(T) on a cluster": 0.8, "HSE06-D3(BJ)": 0.68, "rev-vdW-DF2": 0.58, "RPBE": 0.58, "ωB97M-V on a cluster": 0.79}, {"member": "Si(110), with one H on each top Si atom", "r²SCAN+rVV10": 1.21, "CCSD(T) on a cluster": 1.52, "HSE06-D3(BJ)": 1.28, "rev-vdW-DF2": 1.18, "RPBE": 1.6, "ωB97M-V on a cluster": 1.55}, {"member": "Si(111), with one H on each top Si atom", "r²SCAN+rVV10": 1.08, "CCSD(T) on a cluster": 1.38, "HSE06-D3(BJ)": 1.15, "rev-vdW-DF2": 1.05, "RPBE": 1.52, "ωB97M-V on a cluster": 1.43}, {"member": "Si(111), with one OH on each top Si atom", "r²SCAN+rVV10": 0.61, "HSE06-D3(BJ)": 0.67, "rev-vdW-DF2": 0.58, "RPBE": 0.75, "ωB97M-V on a cluster": 0.78}, {"member": "amorphous HfO₂ with 6.7 OH per nm²", "note": "It lies at whichever site of one amorphous patch its own search chose, so a difference from another member can be that of their sites.", "r²SCAN+rVV10": 0.45, "HSE06-D3(BJ)": 0.51, "rev-vdW-DF2": 0.37, "RPBE": 0.8}, {"member": "amorphous SiO₂ with 4.1 OH per nm²", "note": "It lies at whichever site of one amorphous patch its own search chose, so a difference from another member can be that of their sites.", "r²SCAN+rVV10": 0.21, "CCSD(T) on a cluster": 0.34, "HSE06-D3(BJ)": 0.21, "rev-vdW-DF2": 0.13, "RPBE": 0.47, "ωB97M-V on a cluster": 0.31}, {"member": "amorphous Si₃N₄ with 4.3 NH₂ and 4.3 NH per nm²", "note": "It lies at whichever site of one amorphous patch its own search chose, so a difference from another member can be that of their sites.", "r²SCAN+rVV10": 1.15, "HSE06-D3(BJ)": 1.25, "rev-vdW-DF2": 1.09, "RPBE": 1.05}, {"member": "chlorinated α-Al₂O₃(0001), with 5.1 terminal Cl and 5.1 bridging OH per nm²", "note": "No path was found."}, {"member": "dried amorphous SiO₂, with strained, exposed Si and 1.4 free OH per nm²", "note": "It lies at whichever site of one amorphous patch its own search chose, so a difference from another member can be that of their sites.", "r²SCAN+rVV10": 0.46, "CCSD(T) on a cluster": 0.67, "HSE06-D3(BJ)": 0.54, "rev-vdW-DF2": 0.44, "RPBE": 0.71, "ωB97M-V on a cluster": 0.65}, {"member": "hydroxylated MgO(111), with 13.1 bridging OH per nm²", "r²SCAN+rVV10": 0.82, "HSE06-D3(BJ)": 0.91, "rev-vdW-DF2": 0.83, "RPBE": 1.1}, {"member": "hydroxylated monoclinic HfO₂(001), with 7.6 bridging OH per nm²", "r²SCAN+rVV10": 0.49, "HSE06-D3(BJ)": 0.59, "rev-vdW-DF2": 0.49, "RPBE": 0.77}, {"member": "hydroxylated monoclinic ZrO₂(-111), with 4.5 bridging OH per nm²", "r²SCAN+rVV10": 0.81, "HSE06-D3(BJ)": 0.87, "rev-vdW-DF2": 0.65, "RPBE": 0.57}, {"member": "hydroxylated monoclinic ZrO₂(001), with 7.5 bridging OH per nm²", "r²SCAN+rVV10": 0.52, "HSE06-D3(BJ)": 0.6, "rev-vdW-DF2": 0.43, "RPBE": 0.66}, {"member": "hydroxylated α-Al₂O₃(0001), with 5.1 terminal OH and 5.1 bridging OH per nm²", "note": "Its own record lists a doubt.", "r²SCAN+rVV10": 0.53, "HSE06-D3(BJ)": 0.6, "rev-vdW-DF2": 0.46, "RPBE": 0.86}, {"member": "α-cristobalite SiO₂(101) with 2.4 OSiMe₃ and 2.4 OH per nm²", "r²SCAN+rVV10": 0.71, "CCSD(T) on a cluster": 0.92, "HSE06-D3(BJ)": 0.76, "rev-vdW-DF2": 0.65, "RPBE": 1.98, "ωB97M-V on a cluster": 0.89}, {"member": "α-cristobalite SiO₂(101) with 4.9 NH₂ per nm²", "r²SCAN+rVV10": 1.26, "CCSD(T) on a cluster": 1.52, "HSE06-D3(BJ)": 1.38, "rev-vdW-DF2": 1.26, "RPBE": 1.41, "ωB97M-V on a cluster": 1.52}, {"member": "β-Si₃N₄(0001) with 6.0 OH and 6.0 NH per nm²", "r²SCAN+rVV10": 0.6, "CCSD(T) on a cluster": 0.8, "HSE06-D3(BJ)": 0.65, "rev-vdW-DF2": 0.52, "RPBE": 0.72, "ωB97M-V on a cluster": 0.77}], "agreement": {"margin": 0.03, "all methods but CCSD(T) on a cluster and RPBE and ωB97M-V on a cluster": {"on_each_member's_sign": {"agree": 18, "disagree": 0}, "on_each_pair's_order": {"agree": 134, "disagree": 1, "too_close_to_tell": 18}}, "all methods": {"on_each_member's_sign": {"agree": 18, "disagree": 0}, "on_each_pair's_order": {"agree": 100, "disagree": 37, "too_close_to_tell": 16}}, "HSE06-D3(BJ) against r²SCAN+rVV10": {"on_each_member's_sign": {"agree": 18, "disagree": 0}, "on_each_pair's_order": {"agree": 140, "disagree": 0, "too_close_to_tell": 13}, "mean_difference": 0.0683, "mean_absolute_difference_as_percent_of_the_mean_size": 8.9, "mean_absolute_difference_in_changes_between_members_as_percent_of_their_mean_size": 7.6}, "rev-vdW-DF2 against r²SCAN+rVV10": {"on_each_member's_sign": {"agree": 18, "disagree": 0}, "on_each_pair's_order": {"agree": 136, "disagree": 1, "too_close_to_tell": 16}, "mean_difference": -0.05, "mean_absolute_difference_as_percent_of_the_mean_size": 7.0, "mean_absolute_difference_in_changes_between_members_as_percent_of_their_mean_size": 12.1}, "RPBE against r²SCAN+rVV10": {"on_each_member's_sign": {"agree": 18, "disagree": 0}, "on_each_pair's_order": {"agree": 104, "disagree": 36, "too_close_to_tell": 13}, "mean_difference": 0.284, "mean_absolute_difference_as_percent_of_the_mean_size": 43.0, "mean_absolute_difference_in_changes_between_members_as_percent_of_their_mean_size": 82.4}, "ωB97M-V on a cluster against r²SCAN+rVV10": {"on_each_member's_sign": {"agree": 11, "disagree": 0}, "on_each_pair's_order": {"agree": 50, "disagree": 0, "too_close_to_tell": 5}, "mean_difference": 0.215, "mean_absolute_difference_as_percent_of_the_mean_size": 26.2, "mean_absolute_difference_in_changes_between_members_as_percent_of_their_mean_size": 21.0}, "CCSD(T) on a cluster against r²SCAN+rVV10": {"on_each_member's_sign": {"agree": 10, "disagree": 0}, "on_each_pair's_order": {"agree": 42, "disagree": 0, "too_close_to_tell": 3}, "mean_difference": 0.221, "mean_absolute_difference_as_percent_of_the_mean_size": 26.3, "mean_absolute_difference_in_changes_between_members_as_percent_of_their_mean_size": 14.0}}}, {"quantity": "the saddle's energy from the gas, in eV", "methods_and_checks": [{"for": ["4H-SiC(0001), with one H on each top Si atom", "Si(110), with one H on each top Si atom", "Si(111), with one H on each top Si atom"], "about": "Plane-wave PAW DFT on slabs in VASP 6.6.1, with no zero-point terms. A learned potential proposed the structures, r²SCAN+rVV10 converged them, and any other method is a single point on those. This sort of step hasn't been checked against measurements. Where 17 of our saddles' energies from the gas were set against experiments, mostly for small molecules on silicon and metals, r²SCAN+rVV10 was off by 0.38 eV on average (70% of their mean size), and too low in 16. On the same structures the error was 0.30 eV (55%) in rev-vdW-DF2, 0.28 eV (51%) in RPBE. These checks, and any counts of repeated searches, are from calculations in our DFT code, another code. On our DFT code's structures for 81 cases, VASP's barriers and energies differed from that code's by a mean 0.016 eV in r²SCAN+rVV10 (1.4% of their mean size), by 0.009 eV or less in HSE06-D3(BJ) and RPBE (under 1%), and by 0.031 eV in rev-vdW-DF2 (3%). In the 38 quickest of 64 cases that were repeated whole, r²SCAN+rVV10's values differed by a median 0.013 eV (1%). But three of those searches ended with another path or site, and had values up to fourfold, or 1.5 eV, apart. RPBE has no dispersion term, so can put a state that dispersion binds, as it does a large adsorbed molecule, far too high. The methods' agreement is therefore also counted without it. A value “on a cluster” is a hybrid's on the slab, corrected to the named method on a cluster that is cut from it, and so isn't independent of that hybrid's."}, {"for": ["4H-SiC(0001), with one OH on each top Si atom", "Si(100)-(2×1), with one OH and one H on each dimer, and every OH on the same side of the row", "Si(111), with one OH on each top Si atom", "amorphous SiO₂ with 4.1 OH per nm²", "dried amorphous SiO₂, with strained, exposed Si and 1.4 free OH per nm²", "α-cristobalite SiO₂(101) with 2.4 OSiMe₃ and 2.4 OH per nm²", "α-cristobalite SiO₂(101) with 4.9 NH₂ per nm²", "β-Si₃N₄(0001) with 6.0 OH and 6.0 NH per nm²"], "about": "Plane-wave PAW DFT on slabs in VASP 6.6.1, with no zero-point terms. A learned potential proposed the structures, r²SCAN+rVV10 converged them, and any other method is a single point on those. This sort of step missed our check against measurements. Against 4 measured apparent activation energies, of silanes with silica's OH and of water with Al–CH₃, with zero-point terms added, r²SCAN+rVV10 was off by 0.27 eV on average (31% of their mean size), and too low in 2. On the same structures the error was 0.26 eV (30%) in HSE06-D3(BJ), 0.28 eV (33%) in rev-vdW-DF2, 0.48 eV (56%) in RPBE. Of 5 differences over 0.3 eV between those cases, r²SCAN+rVV10 had the right sign in 3, and was off by 0.45 eV (55%) on average. One reference was measured in supercritical CO₂, and one is our slope through two measured rates. No barrier of a metal precursor, or on a nitride, was checked. As a rough test of energies, one molecule's ligand exchanges in r²SCAN+rVV10 released this share of a whole cycle's measured heat, which includes the film's condensation: 72% for Al₂O₃. These checks, and any counts of repeated searches, are from calculations in our DFT code, another code. On our DFT code's structures for 81 cases, VASP's barriers and energies differed from that code's by a mean 0.016 eV in r²SCAN+rVV10 (1.4% of their mean size), by 0.009 eV or less in HSE06-D3(BJ) and RPBE (under 1%), and by 0.031 eV in rev-vdW-DF2 (3%). In the 38 quickest of 64 cases that were repeated whole, r²SCAN+rVV10's values differed by a median 0.013 eV (1%). But three of those searches ended with another path or site, and had values up to fourfold, or 1.5 eV, apart. RPBE has no dispersion term, so can put a state that dispersion binds, as it does a large adsorbed molecule, far too high. The methods' agreement is therefore also counted without it. A value “on a cluster” is a hybrid's on the slab, corrected to the named method on a cluster that is cut from it, and so isn't independent of that hybrid's."}, {"for": ["GaN(10-10), with one NH₂ on each top Ga and one H on each top N", "amorphous HfO₂ with 6.7 OH per nm²", "amorphous Si₃N₄ with 4.3 NH₂ and 4.3 NH per nm²", "chlorinated α-Al₂O₃(0001), with 5.1 terminal Cl and 5.1 bridging OH per nm²", "hydroxylated MgO(111), with 13.1 bridging OH per nm²", "hydroxylated monoclinic HfO₂(001), with 7.6 bridging OH per nm²", "hydroxylated monoclinic ZrO₂(-111), with 4.5 bridging OH per nm²", "hydroxylated monoclinic ZrO₂(001), with 7.5 bridging OH per nm²", "hydroxylated α-Al₂O₃(0001), with 5.1 terminal OH and 5.1 bridging OH per nm²"], "about": "Plane-wave PAW DFT on slabs in VASP 6.6.1, with no zero-point terms. A learned potential proposed the structures, r²SCAN+rVV10 converged them, and any other method is a single point on those. This sort of step missed our check against measurements. Against 4 measured apparent activation energies, of silanes with silica's OH and of water with Al–CH₃, with zero-point terms added, r²SCAN+rVV10 was off by 0.27 eV on average (31% of their mean size), and too low in 2. On the same structures the error was 0.26 eV (30%) in HSE06-D3(BJ), 0.28 eV (33%) in rev-vdW-DF2, 0.48 eV (56%) in RPBE. Of 5 differences over 0.3 eV between those cases, r²SCAN+rVV10 had the right sign in 3, and was off by 0.45 eV (55%) on average. One reference was measured in supercritical CO₂, and one is our slope through two measured rates. No barrier of a metal precursor, or on a nitride, was checked. As a rough test of energies, one molecule's ligand exchanges in r²SCAN+rVV10 released this share of a whole cycle's measured heat, which includes the film's condensation: 72% for Al₂O₃. These checks, and any counts of repeated searches, are from calculations in our DFT code, another code. On our DFT code's structures for 81 cases, VASP's barriers and energies differed from that code's by a mean 0.016 eV in r²SCAN+rVV10 (1.4% of their mean size), by 0.009 eV or less in HSE06-D3(BJ) and RPBE (under 1%), and by 0.031 eV in rev-vdW-DF2 (3%). In the 38 quickest of 64 cases that were repeated whole, r²SCAN+rVV10's values differed by a median 0.013 eV (1%). But three of those searches ended with another path or site, and had values up to fourfold, or 1.5 eV, apart. RPBE has no dispersion term, so can put a state that dispersion binds, as it does a large adsorbed molecule, far too high. The methods' agreement is therefore also counted without it."}], "members": [{"member": "4H-SiC(0001), with one H on each top Si atom", "r²SCAN+rVV10": 1.27, "CCSD(T) on a cluster": 1.41, "HSE06-D3(BJ)": 1.15, "rev-vdW-DF2": 1.21, "RPBE": 2.19, "ωB97M-V on a cluster": 1.46}, {"member": "4H-SiC(0001), with one OH on each top Si atom", "r²SCAN+rVV10": -0.17, "CCSD(T) on a cluster": -0.01, "HSE06-D3(BJ)": -0.08, "rev-vdW-DF2": 0.01, "RPBE": 1.16, "ωB97M-V on a cluster": -0.04}, {"member": "GaN(10-10), with one NH₂ on each top Ga and one H on each top N", "note": "Its value was withheld."}, {"member": "Si(100)-(2×1), with one OH and one H on each dimer, and every OH on the same side of the row", "r²SCAN+rVV10": -0.29, "CCSD(T) on a cluster": -0.17, "HSE06-D3(BJ)": -0.24, "rev-vdW-DF2": -0.22, "RPBE": 0.58, "ωB97M-V on a cluster": -0.18}, {"member": "Si(110), with one H on each top Si atom", "r²SCAN+rVV10": 0.76, "CCSD(T) on a cluster": 0.99, "HSE06-D3(BJ)": 0.71, "rev-vdW-DF2": 0.72, "RPBE": 1.6, "ωB97M-V on a cluster": 1.03}, {"member": "Si(111), with one H on each top Si atom", "r²SCAN+rVV10": 0.67, "CCSD(T) on a cluster": 0.86, "HSE06-D3(BJ)": 0.6, "rev-vdW-DF2": 0.62, "RPBE": 1.52, "ωB97M-V on a cluster": 0.93}, {"member": "Si(111), with one OH on each top Si atom", "r²SCAN+rVV10": -0.23, "HSE06-D3(BJ)": -0.18, "rev-vdW-DF2": -0.15, "RPBE": 0.75, "ωB97M-V on a cluster": -0.07}, {"member": "amorphous HfO₂ with 6.7 OH per nm²", "note": "It lies at whichever site of one amorphous patch its own search chose, so a difference from another member can be that of their sites.", "r²SCAN+rVV10": -0.72, "HSE06-D3(BJ)": -0.74, "rev-vdW-DF2": -0.55, "RPBE": 0.73}, {"member": "amorphous SiO₂ with 4.1 OH per nm²", "note": "It lies at whichever site of one amorphous patch its own search chose, so a difference from another member can be that of their sites.", "r²SCAN+rVV10": -0.63, "CCSD(T) on a cluster": -0.49, "HSE06-D3(BJ)": -0.58, "rev-vdW-DF2": -0.55, "RPBE": 0.48, "ωB97M-V on a cluster": -0.52}, {"member": "amorphous Si₃N₄ with 4.3 NH₂ and 4.3 NH per nm²", "note": "It lies at whichever site of one amorphous patch its own search chose, so a difference from another member can be that of their sites.", "r²SCAN+rVV10": -0.12, "HSE06-D3(BJ)": -0.15, "rev-vdW-DF2": -0.01, "RPBE": 1.05}, {"member": "chlorinated α-Al₂O₃(0001), with 5.1 terminal Cl and 5.1 bridging OH per nm²", "note": "No path was found."}, {"member": "dried amorphous SiO₂, with strained, exposed Si and 1.4 free OH per nm²", "note": "It lies at whichever site of one amorphous patch its own search chose, so a difference from another member can be that of their sites.", "r²SCAN+rVV10": -0.39, "CCSD(T) on a cluster": -0.26, "HSE06-D3(BJ)": -0.37, "rev-vdW-DF2": -0.31, "RPBE": 0.71, "ωB97M-V on a cluster": -0.28}, {"member": "hydroxylated MgO(111), with 13.1 bridging OH per nm²", "r²SCAN+rVV10": -0.34, "HSE06-D3(BJ)": -0.43, "rev-vdW-DF2": -0.12, "RPBE": 1.1}, {"member": "hydroxylated monoclinic HfO₂(001), with 7.6 bridging OH per nm²", "r²SCAN+rVV10": -0.71, "HSE06-D3(BJ)": -0.69, "rev-vdW-DF2": -0.47, "RPBE": 0.77}, {"member": "hydroxylated monoclinic ZrO₂(-111), with 4.5 bridging OH per nm²", "r²SCAN+rVV10": -0.59, "HSE06-D3(BJ)": -0.65, "rev-vdW-DF2": -0.42, "RPBE": 0.57}, {"member": "hydroxylated monoclinic ZrO₂(001), with 7.5 bridging OH per nm²", "r²SCAN+rVV10": -0.65, "HSE06-D3(BJ)": -0.67, "rev-vdW-DF2": -0.49, "RPBE": 0.66}, {"member": "hydroxylated α-Al₂O₃(0001), with 5.1 terminal OH and 5.1 bridging OH per nm²", "note": "Its own record lists a doubt.", "r²SCAN+rVV10": -0.4, "HSE06-D3(BJ)": -0.33, "rev-vdW-DF2": -0.24, "RPBE": 0.86}, {"member": "α-cristobalite SiO₂(101) with 2.4 OSiMe₃ and 2.4 OH per nm²", "r²SCAN+rVV10": -0.01, "CCSD(T) on a cluster": 0.19, "HSE06-D3(BJ)": 0.07, "rev-vdW-DF2": 0.12, "RPBE": 1.98, "ωB97M-V on a cluster": 0.16}, {"member": "α-cristobalite SiO₂(101) with 4.9 NH₂ per nm²", "r²SCAN+rVV10": 0.12, "CCSD(T) on a cluster": 0.31, "HSE06-D3(BJ)": 0.2, "rev-vdW-DF2": 0.26, "RPBE": 1.2, "ωB97M-V on a cluster": 0.34}, {"member": "β-Si₃N₄(0001) with 6.0 OH and 6.0 NH per nm²", "r²SCAN+rVV10": -0.21, "CCSD(T) on a cluster": -0.09, "HSE06-D3(BJ)": -0.21, "rev-vdW-DF2": -0.15, "RPBE": 0.72, "ωB97M-V on a cluster": -0.11}], "agreement": {"margin": 0.03, "all methods but CCSD(T) on a cluster and RPBE and ωB97M-V on a cluster": {"on_each_member's_sign": {"agree": 15, "disagree": 0, "too_close_to_tell": 3}, "on_each_pair's_order": {"agree": 135, "disagree": 7, "too_close_to_tell": 11}}, "all methods": {"on_each_member's_sign": {"agree": 4, "disagree": 13, "too_close_to_tell": 1}, "on_each_pair's_order": {"agree": 113, "disagree": 28, "too_close_to_tell": 12}}, "HSE06-D3(BJ) against r²SCAN+rVV10": {"on_each_member's_sign": {"agree": 17, "disagree": 0, "too_close_to_tell": 1}, "on_each_pair's_order": {"agree": 141, "disagree": 4, "too_close_to_tell": 8}, "mean_difference": 0.00278, "mean_absolute_difference_as_percent_of_the_mean_size": 11.7, "mean_absolute_difference_in_changes_between_members_as_percent_of_their_mean_size": 12.7}, "rev-vdW-DF2 against r²SCAN+rVV10": {"on_each_member's_sign": {"agree": 15, "disagree": 0, "too_close_to_tell": 3}, "on_each_pair's_order": {"agree": 141, "disagree": 2, "too_close_to_tell": 10}, "mean_difference": 0.106, "mean_absolute_difference_as_percent_of_the_mean_size": 26.6, "mean_absolute_difference_in_changes_between_members_as_percent_of_their_mean_size": 17.0}, "RPBE against r²SCAN+rVV10": {"on_each_member's_sign": {"agree": 4, "disagree": 13, "too_close_to_tell": 1}, "on_each_pair's_order": {"agree": 119, "disagree": 24, "too_close_to_tell": 10}, "mean_difference": 1.18, "mean_absolute_difference_as_percent_of_the_mean_size": 256.9, "mean_absolute_difference_in_changes_between_members_as_percent_of_their_mean_size": 54.8}, "ωB97M-V on a cluster against r²SCAN+rVV10": {"on_each_member's_sign": {"agree": 10, "disagree": 0, "too_close_to_tell": 1}, "on_each_pair's_order": {"agree": 53, "disagree": 0, "too_close_to_tell": 2}, "mean_difference": 0.166, "mean_absolute_difference_as_percent_of_the_mean_size": 38.5, "mean_absolute_difference_in_changes_between_members_as_percent_of_their_mean_size": 11.1}, "CCSD(T) on a cluster against r²SCAN+rVV10": {"on_each_member's_sign": {"agree": 8, "disagree": 0, "too_close_to_tell": 2}, "on_each_pair's_order": {"agree": 45, "disagree": 0}, "mean_difference": 0.162, "mean_absolute_difference_as_percent_of_the_mean_size": 35.8, "mean_absolute_difference_in_changes_between_members_as_percent_of_their_mean_size": 6.5}}}, {"quantity": "the adsorption energy, in eV", "methods_and_checks": [{"for": ["4H-SiC(0001), with one H on each top Si atom", "Si(110), with one H on each top Si atom", "Si(111), with one H on each top Si atom"], "about": "Plane-wave PAW DFT on slabs in VASP 6.6.1, with no zero-point terms. A learned potential proposed the structures, r²SCAN+rVV10 converged them, and any other method is a single point on those. This sort of step hasn't been checked against measurements. Where 17 of our saddles' energies from the gas were set against experiments, mostly for small molecules on silicon and metals, r²SCAN+rVV10 was off by 0.38 eV on average (70% of their mean size), and too low in 16. On the same structures the error was 0.30 eV (55%) in rev-vdW-DF2, 0.28 eV (51%) in RPBE. These checks, and any counts of repeated searches, are from calculations in our DFT code, another code. On our DFT code's structures for 81 cases, VASP's barriers and energies differed from that code's by a mean 0.016 eV in r²SCAN+rVV10 (1.4% of their mean size), by 0.009 eV or less in HSE06-D3(BJ) and RPBE (under 1%), and by 0.031 eV in rev-vdW-DF2 (3%). In the 38 quickest of 64 cases that were repeated whole, r²SCAN+rVV10's values differed by a median 0.013 eV (1%). But three of those searches ended with another path or site, and had values up to fourfold, or 1.5 eV, apart. RPBE has no dispersion term, so can put a state that dispersion binds, as it does a large adsorbed molecule, far too high. The methods' agreement is therefore also counted without it. A value “on a cluster” is a hybrid's on the slab, corrected to the named method on a cluster that is cut from it, and so isn't independent of that hybrid's."}, {"for": ["4H-SiC(0001), with one OH on each top Si atom", "Si(100)-(2×1), with one OH and one H on each dimer, and every OH on the same side of the row", "Si(111), with one OH on each top Si atom", "amorphous SiO₂ with 4.1 OH per nm²", "dried amorphous SiO₂, with strained, exposed Si and 1.4 free OH per nm²", "α-cristobalite SiO₂(101) with 2.4 OSiMe₃ and 2.4 OH per nm²", "α-cristobalite SiO₂(101) with 4.9 NH₂ per nm²", "β-Si₃N₄(0001) with 6.0 OH and 6.0 NH per nm²"], "about": "Plane-wave PAW DFT on slabs in VASP 6.6.1, with no zero-point terms. A learned potential proposed the structures, r²SCAN+rVV10 converged them, and any other method is a single point on those. This sort of step missed our check against measurements. Against 4 measured apparent activation energies, of silanes with silica's OH and of water with Al–CH₃, with zero-point terms added, r²SCAN+rVV10 was off by 0.27 eV on average (31% of their mean size), and too low in 2. On the same structures the error was 0.26 eV (30%) in HSE06-D3(BJ), 0.28 eV (33%) in rev-vdW-DF2, 0.48 eV (56%) in RPBE. Of 5 differences over 0.3 eV between those cases, r²SCAN+rVV10 had the right sign in 3, and was off by 0.45 eV (55%) on average. One reference was measured in supercritical CO₂, and one is our slope through two measured rates. No barrier of a metal precursor, or on a nitride, was checked. As a rough test of energies, one molecule's ligand exchanges in r²SCAN+rVV10 released this share of a whole cycle's measured heat, which includes the film's condensation: 72% for Al₂O₃. These checks, and any counts of repeated searches, are from calculations in our DFT code, another code. On our DFT code's structures for 81 cases, VASP's barriers and energies differed from that code's by a mean 0.016 eV in r²SCAN+rVV10 (1.4% of their mean size), by 0.009 eV or less in HSE06-D3(BJ) and RPBE (under 1%), and by 0.031 eV in rev-vdW-DF2 (3%). In the 38 quickest of 64 cases that were repeated whole, r²SCAN+rVV10's values differed by a median 0.013 eV (1%). But three of those searches ended with another path or site, and had values up to fourfold, or 1.5 eV, apart. RPBE has no dispersion term, so can put a state that dispersion binds, as it does a large adsorbed molecule, far too high. The methods' agreement is therefore also counted without it. A value “on a cluster” is a hybrid's on the slab, corrected to the named method on a cluster that is cut from it, and so isn't independent of that hybrid's."}, {"for": ["GaN(10-10), with one NH₂ on each top Ga and one H on each top N", "amorphous HfO₂ with 6.7 OH per nm²", "amorphous Si₃N₄ with 4.3 NH₂ and 4.3 NH per nm²", "hydroxylated MgO(111), with 13.1 bridging OH per nm²", "hydroxylated monoclinic HfO₂(001), with 7.6 bridging OH per nm²", "hydroxylated monoclinic ZrO₂(-111), with 4.5 bridging OH per nm²", "hydroxylated monoclinic ZrO₂(001), with 7.5 bridging OH per nm²", "hydroxylated α-Al₂O₃(0001), with 5.1 terminal OH and 5.1 bridging OH per nm²"], "about": "Plane-wave PAW DFT on slabs in VASP 6.6.1, with no zero-point terms. A learned potential proposed the structures, r²SCAN+rVV10 converged them, and any other method is a single point on those. This sort of step missed our check against measurements. Against 4 measured apparent activation energies, of silanes with silica's OH and of water with Al–CH₃, with zero-point terms added, r²SCAN+rVV10 was off by 0.27 eV on average (31% of their mean size), and too low in 2. On the same structures the error was 0.26 eV (30%) in HSE06-D3(BJ), 0.28 eV (33%) in rev-vdW-DF2, 0.48 eV (56%) in RPBE. Of 5 differences over 0.3 eV between those cases, r²SCAN+rVV10 had the right sign in 3, and was off by 0.45 eV (55%) on average. One reference was measured in supercritical CO₂, and one is our slope through two measured rates. No barrier of a metal precursor, or on a nitride, was checked. As a rough test of energies, one molecule's ligand exchanges in r²SCAN+rVV10 released this share of a whole cycle's measured heat, which includes the film's condensation: 72% for Al₂O₃. These checks, and any counts of repeated searches, are from calculations in our DFT code, another code. On our DFT code's structures for 81 cases, VASP's barriers and energies differed from that code's by a mean 0.016 eV in r²SCAN+rVV10 (1.4% of their mean size), by 0.009 eV or less in HSE06-D3(BJ) and RPBE (under 1%), and by 0.031 eV in rev-vdW-DF2 (3%). In the 38 quickest of 64 cases that were repeated whole, r²SCAN+rVV10's values differed by a median 0.013 eV (1%). But three of those searches ended with another path or site, and had values up to fourfold, or 1.5 eV, apart. RPBE has no dispersion term, so can put a state that dispersion binds, as it does a large adsorbed molecule, far too high. The methods' agreement is therefore also counted without it."}], "members": [{"member": "4H-SiC(0001), with one H on each top Si atom", "r²SCAN+rVV10": -0.42, "CCSD(T) on a cluster": -0.55, "HSE06-D3(BJ)": -0.59, "rev-vdW-DF2": -0.4, "RPBE": 0.22, "ωB97M-V on a cluster": -0.56}, {"member": "4H-SiC(0001), with one OH on each top Si atom", "r²SCAN+rVV10": -0.7, "CCSD(T) on a cluster": -0.71, "HSE06-D3(BJ)": -0.72, "rev-vdW-DF2": -0.55, "RPBE": 0.35, "ωB97M-V on a cluster": -0.7}, {"member": "GaN(10-10), with one NH₂ on each top Ga and one H on each top N", "note": "Its own record lists a doubt.", "r²SCAN+rVV10": -1.14, "HSE06-D3(BJ)": -1.2, "rev-vdW-DF2": -0.9, "RPBE": 0.16}, {"member": "Si(100)-(2×1), with one OH and one H on each dimer, and every OH on the same side of the row", "r²SCAN+rVV10": -0.93, "CCSD(T) on a cluster": -0.97, "HSE06-D3(BJ)": -0.92, "rev-vdW-DF2": -0.8, "RPBE": 0.19, "ωB97M-V on a cluster": -0.96}, {"member": "Si(110), with one H on each top Si atom", "r²SCAN+rVV10": -0.45, "CCSD(T) on a cluster": -0.53, "HSE06-D3(BJ)": -0.56, "rev-vdW-DF2": -0.45, "RPBE": 0.22, "ωB97M-V on a cluster": -0.52}, {"member": "Si(111), with one H on each top Si atom", "r²SCAN+rVV10": -0.41, "CCSD(T) on a cluster": -0.51, "HSE06-D3(BJ)": -0.56, "rev-vdW-DF2": -0.43, "RPBE": 0.18, "ωB97M-V on a cluster": -0.5}, {"member": "Si(111), with one OH on each top Si atom", "r²SCAN+rVV10": -0.84, "HSE06-D3(BJ)": -0.85, "rev-vdW-DF2": -0.73, "RPBE": 0.14, "ωB97M-V on a cluster": -0.85}, {"member": "amorphous HfO₂ with 6.7 OH per nm²", "note": "It lies at whichever site of one amorphous patch its own search chose, so a difference from another member can be that of their sites.", "r²SCAN+rVV10": -1.17, "HSE06-D3(BJ)": -1.26, "rev-vdW-DF2": -0.92, "RPBE": -0.07}, {"member": "amorphous SiO₂ with 4.1 OH per nm²", "note": "It lies at whichever site of one amorphous patch its own search chose, so a difference from another member can be that of their sites.", "r²SCAN+rVV10": -0.84, "CCSD(T) on a cluster": -0.84, "HSE06-D3(BJ)": -0.8, "rev-vdW-DF2": -0.68, "RPBE": 0.01, "ωB97M-V on a cluster": -0.83}, {"member": "amorphous Si₃N₄ with 4.3 NH₂ and 4.3 NH per nm²", "note": "It lies at whichever site of one amorphous patch its own search chose, so a difference from another member can be that of their sites.", "r²SCAN+rVV10": -1.27, "HSE06-D3(BJ)": -1.4, "rev-vdW-DF2": -1.09, "RPBE": 0.04}, {"member": "dried amorphous SiO₂, with strained, exposed Si and 1.4 free OH per nm²", "note": "It lies at whichever site of one amorphous patch its own search chose, so a difference from another member can be that of their sites.", "r²SCAN+rVV10": -0.85, "CCSD(T) on a cluster": -0.93, "HSE06-D3(BJ)": -0.91, "rev-vdW-DF2": -0.75, "RPBE": 0.05, "ωB97M-V on a cluster": -0.93}, {"member": "hydroxylated MgO(111), with 13.1 bridging OH per nm²", "r²SCAN+rVV10": -1.16, "HSE06-D3(BJ)": -1.34, "rev-vdW-DF2": -0.95, "RPBE": 0.07}, {"member": "hydroxylated monoclinic HfO₂(001), with 7.6 bridging OH per nm²", "r²SCAN+rVV10": -1.2, "HSE06-D3(BJ)": -1.28, "rev-vdW-DF2": -0.96, "RPBE": 0.19}, {"member": "hydroxylated monoclinic ZrO₂(-111), with 4.5 bridging OH per nm²", "note": "In its adsorbed state a bond of the surface's own has already changed.", "r²SCAN+rVV10": -1.4, "HSE06-D3(BJ)": -1.52, "rev-vdW-DF2": -1.07, "RPBE": 0.1}, {"member": "hydroxylated monoclinic ZrO₂(001), with 7.5 bridging OH per nm²", "r²SCAN+rVV10": -1.17, "HSE06-D3(BJ)": -1.27, "rev-vdW-DF2": -0.92, "RPBE": 0.25}, {"member": "hydroxylated α-Al₂O₃(0001), with 5.1 terminal OH and 5.1 bridging OH per nm²", "note": "Its own record lists a doubt.", "r²SCAN+rVV10": -0.93, "HSE06-D3(BJ)": -0.93, "rev-vdW-DF2": -0.71, "RPBE": 0.21}, {"member": "α-cristobalite SiO₂(101) with 2.4 OSiMe₃ and 2.4 OH per nm²", "r²SCAN+rVV10": -0.72, "CCSD(T) on a cluster": -0.73, "HSE06-D3(BJ)": -0.69, "rev-vdW-DF2": -0.53, "RPBE": 1.34, "ωB97M-V on a cluster": -0.74}, {"member": "α-cristobalite SiO₂(101) with 4.9 NH₂ per nm²", "r²SCAN+rVV10": -1.15, "CCSD(T) on a cluster": -1.21, "HSE06-D3(BJ)": -1.18, "rev-vdW-DF2": -1.0, "RPBE": -0.21, "ωB97M-V on a cluster": -1.19}, {"member": "β-Si₃N₄(0001) with 6.0 OH and 6.0 NH per nm²", "r²SCAN+rVV10": -0.81, "CCSD(T) on a cluster": -0.89, "HSE06-D3(BJ)": -0.86, "rev-vdW-DF2": -0.67, "RPBE": 0.14, "ωB97M-V on a cluster": -0.88}], "agreement": {"margin": 0.03, "all methods but CCSD(T) on a cluster and RPBE and ωB97M-V on a cluster": {"on_each_member's_sign": {"agree": 19, "disagree": 0}, "on_each_pair's_order": {"agree": 142, "disagree": 6, "too_close_to_tell": 23}}, "all methods": {"on_each_member's_sign": {"agree": 2, "disagree": 16, "too_close_to_tell": 1}, "on_each_pair's_order": {"agree": 89, "disagree": 50, "too_close_to_tell": 32}}, "HSE06-D3(BJ) against r²SCAN+rVV10": {"on_each_member's_sign": {"agree": 19, "disagree": 0}, "on_each_pair's_order": {"agree": 146, "disagree": 1, "too_close_to_tell": 24}, "mean_difference": -0.0674, "mean_absolute_difference_as_percent_of_the_mean_size": 8.2, "mean_absolute_difference_in_changes_between_members_as_percent_of_their_mean_size": 23.1}, "rev-vdW-DF2 against r²SCAN+rVV10": {"on_each_member's_sign": {"agree": 19, "disagree": 0}, "on_each_pair's_order": {"agree": 143, "disagree": 2, "too_close_to_tell": 26}, "mean_difference": 0.161, "mean_absolute_difference_as_percent_of_the_mean_size": 17.6, "mean_absolute_difference_in_changes_between_members_as_percent_of_their_mean_size": 30.8}, "RPBE against r²SCAN+rVV10": {"on_each_member's_sign": {"agree": 2, "disagree": 16, "too_close_to_tell": 1}, "on_each_pair's_order": {"agree": 89, "disagree": 38, "too_close_to_tell": 44}, "mean_difference": 1.11, "mean_absolute_difference_as_percent_of_the_mean_size": 120.4, "mean_absolute_difference_in_changes_between_members_as_percent_of_their_mean_size": 114.7}, "ωB97M-V on a cluster against r²SCAN+rVV10": {"on_each_member's_sign": {"agree": 11, "disagree": 0}, "on_each_pair's_order": {"agree": 45, "disagree": 0, "too_close_to_tell": 10}, "mean_difference": -0.0491, "mean_absolute_difference_as_percent_of_the_mean_size": 6.9, "mean_absolute_difference_in_changes_between_members_as_percent_of_their_mean_size": 19.9}, "CCSD(T) on a cluster against r²SCAN+rVV10": {"on_each_member's_sign": {"agree": 10, "disagree": 0}, "on_each_pair's_order": {"agree": 39, "disagree": 0, "too_close_to_tell": 6}, "mean_difference": -0.059, "mean_absolute_difference_as_percent_of_the_mean_size": 8.1, "mean_absolute_difference_in_changes_between_members_as_percent_of_their_mean_size": 18.0}}}, {"quantity": "the reaction energy, in eV", "methods_and_checks": [{"for": ["4H-SiC(0001), with one H on each top Si atom", "Si(110), with one H on each top Si atom", "Si(111), with one H on each top Si atom"], "about": "Plane-wave PAW DFT on slabs in VASP 6.6.1, with no zero-point terms. A learned potential proposed the structures, r²SCAN+rVV10 converged them, and any other method is a single point on those. This sort of step hasn't been checked against measurements. Where 17 of our saddles' energies from the gas were set against experiments, mostly for small molecules on silicon and metals, r²SCAN+rVV10 was off by 0.38 eV on average (70% of their mean size), and too low in 16. On the same structures the error was 0.30 eV (55%) in rev-vdW-DF2, 0.28 eV (51%) in RPBE. These checks, and any counts of repeated searches, are from calculations in our DFT code, another code. On our DFT code's structures for 81 cases, VASP's barriers and energies differed from that code's by a mean 0.016 eV in r²SCAN+rVV10 (1.4% of their mean size), by 0.009 eV or less in HSE06-D3(BJ) and RPBE (under 1%), and by 0.031 eV in rev-vdW-DF2 (3%). In the 38 quickest of 64 cases that were repeated whole, r²SCAN+rVV10's values differed by a median 0.013 eV (1%). But three of those searches ended with another path or site, and had values up to fourfold, or 1.5 eV, apart. RPBE has no dispersion term, so can put a state that dispersion binds, as it does a large adsorbed molecule, far too high. The methods' agreement is therefore also counted without it. A value “on a cluster” is a hybrid's on the slab, corrected to the named method on a cluster that is cut from it, and so isn't independent of that hybrid's."}, {"for": ["4H-SiC(0001), with one OH on each top Si atom", "Si(100)-(2×1), with one OH and one H on each dimer, and every OH on the same side of the row", "Si(111), with one OH on each top Si atom", "amorphous SiO₂ with 4.1 OH per nm²", "dried amorphous SiO₂, with strained, exposed Si and 1.4 free OH per nm²", "α-cristobalite SiO₂(101) with 2.4 OSiMe₃ and 2.4 OH per nm²", "α-cristobalite SiO₂(101) with 4.9 NH₂ per nm²", "β-Si₃N₄(0001) with 6.0 OH and 6.0 NH per nm²"], "about": "Plane-wave PAW DFT on slabs in VASP 6.6.1, with no zero-point terms. A learned potential proposed the structures, r²SCAN+rVV10 converged them, and any other method is a single point on those. This sort of step missed our check against measurements. Against 4 measured apparent activation energies, of silanes with silica's OH and of water with Al–CH₃, with zero-point terms added, r²SCAN+rVV10 was off by 0.27 eV on average (31% of their mean size), and too low in 2. On the same structures the error was 0.26 eV (30%) in HSE06-D3(BJ), 0.28 eV (33%) in rev-vdW-DF2, 0.48 eV (56%) in RPBE. Of 5 differences over 0.3 eV between those cases, r²SCAN+rVV10 had the right sign in 3, and was off by 0.45 eV (55%) on average. One reference was measured in supercritical CO₂, and one is our slope through two measured rates. No barrier of a metal precursor, or on a nitride, was checked. As a rough test of energies, one molecule's ligand exchanges in r²SCAN+rVV10 released this share of a whole cycle's measured heat, which includes the film's condensation: 72% for Al₂O₃. These checks, and any counts of repeated searches, are from calculations in our DFT code, another code. On our DFT code's structures for 81 cases, VASP's barriers and energies differed from that code's by a mean 0.016 eV in r²SCAN+rVV10 (1.4% of their mean size), by 0.009 eV or less in HSE06-D3(BJ) and RPBE (under 1%), and by 0.031 eV in rev-vdW-DF2 (3%). In the 38 quickest of 64 cases that were repeated whole, r²SCAN+rVV10's values differed by a median 0.013 eV (1%). But three of those searches ended with another path or site, and had values up to fourfold, or 1.5 eV, apart. RPBE has no dispersion term, so can put a state that dispersion binds, as it does a large adsorbed molecule, far too high. The methods' agreement is therefore also counted without it. A value “on a cluster” is a hybrid's on the slab, corrected to the named method on a cluster that is cut from it, and so isn't independent of that hybrid's."}, {"for": ["GaN(10-10), with one NH₂ on each top Ga and one H on each top N", "amorphous HfO₂ with 6.7 OH per nm²", "amorphous Si₃N₄ with 4.3 NH₂ and 4.3 NH per nm²", "chlorinated α-Al₂O₃(0001), with 5.1 terminal Cl and 5.1 bridging OH per nm²", "hydroxylated MgO(111), with 13.1 bridging OH per nm²", "hydroxylated monoclinic HfO₂(001), with 7.6 bridging OH per nm²", "hydroxylated monoclinic ZrO₂(-111), with 4.5 bridging OH per nm²", "hydroxylated monoclinic ZrO₂(001), with 7.5 bridging OH per nm²", "hydroxylated α-Al₂O₃(0001), with 5.1 terminal OH and 5.1 bridging OH per nm²"], "about": "Plane-wave PAW DFT on slabs in VASP 6.6.1, with no zero-point terms. A learned potential proposed the structures, r²SCAN+rVV10 converged them, and any other method is a single point on those. This sort of step missed our check against measurements. Against 4 measured apparent activation energies, of silanes with silica's OH and of water with Al–CH₃, with zero-point terms added, r²SCAN+rVV10 was off by 0.27 eV on average (31% of their mean size), and too low in 2. On the same structures the error was 0.26 eV (30%) in HSE06-D3(BJ), 0.28 eV (33%) in rev-vdW-DF2, 0.48 eV (56%) in RPBE. Of 5 differences over 0.3 eV between those cases, r²SCAN+rVV10 had the right sign in 3, and was off by 0.45 eV (55%) on average. One reference was measured in supercritical CO₂, and one is our slope through two measured rates. No barrier of a metal precursor, or on a nitride, was checked. As a rough test of energies, one molecule's ligand exchanges in r²SCAN+rVV10 released this share of a whole cycle's measured heat, which includes the film's condensation: 72% for Al₂O₃. These checks, and any counts of repeated searches, are from calculations in our DFT code, another code. On our DFT code's structures for 81 cases, VASP's barriers and energies differed from that code's by a mean 0.016 eV in r²SCAN+rVV10 (1.4% of their mean size), by 0.009 eV or less in HSE06-D3(BJ) and RPBE (under 1%), and by 0.031 eV in rev-vdW-DF2 (3%). In the 38 quickest of 64 cases that were repeated whole, r²SCAN+rVV10's values differed by a median 0.013 eV (1%). But three of those searches ended with another path or site, and had values up to fourfold, or 1.5 eV, apart. RPBE has no dispersion term, so can put a state that dispersion binds, as it does a large adsorbed molecule, far too high. The methods' agreement is therefore also counted without it."}], "members": [{"member": "4H-SiC(0001), with one H on each top Si atom", "r²SCAN+rVV10": -0.92, "CCSD(T) on a cluster": -1.03, "HSE06-D3(BJ)": -1.14, "rev-vdW-DF2": -0.91, "RPBE": -0.41, "ωB97M-V on a cluster": -1.01}, {"member": "4H-SiC(0001), with one OH on each top Si atom", "r²SCAN+rVV10": -1.72, "CCSD(T) on a cluster": -1.8, "HSE06-D3(BJ)": -1.68, "rev-vdW-DF2": -1.55, "RPBE": -0.82, "ωB97M-V on a cluster": -1.76}, {"member": "GaN(10-10), with one NH₂ on each top Ga and one H on each top N", "note": "Its own record lists a doubt.", "r²SCAN+rVV10": -1.95, "HSE06-D3(BJ)": -1.95, "rev-vdW-DF2": -1.65, "RPBE": -0.66}, {"member": "Si(100)-(2×1), with one OH and one H on each dimer, and every OH on the same side of the row", "r²SCAN+rVV10": -1.8, "CCSD(T) on a cluster": -1.85, "HSE06-D3(BJ)": -1.74, "rev-vdW-DF2": -1.71, "RPBE": -1.15, "ωB97M-V on a cluster": -1.81}, {"member": "Si(110), with one H on each top Si atom", "r²SCAN+rVV10": -1.23, "CCSD(T) on a cluster": -1.24, "HSE06-D3(BJ)": -1.35, "rev-vdW-DF2": -1.2, "RPBE": -0.71, "ωB97M-V on a cluster": -1.2}, {"member": "Si(111), with one H on each top Si atom", "r²SCAN+rVV10": -1.23, "CCSD(T) on a cluster": -1.28, "HSE06-D3(BJ)": -1.4, "rev-vdW-DF2": -1.23, "RPBE": -0.85, "ωB97M-V on a cluster": -1.25}, {"member": "Si(111), with one OH on each top Si atom", "r²SCAN+rVV10": -1.61, "HSE06-D3(BJ)": -1.53, "rev-vdW-DF2": -1.48, "RPBE": -0.85, "ωB97M-V on a cluster": -1.59}, {"member": "amorphous HfO₂ with 6.7 OH per nm²", "note": "It lies at whichever site of one amorphous patch its own search chose, so a difference from another member can be that of their sites.", "r²SCAN+rVV10": -2.14, "HSE06-D3(BJ)": -2.14, "rev-vdW-DF2": -1.97, "RPBE": -1.34}, {"member": "amorphous SiO₂ with 4.1 OH per nm²", "note": "It lies at whichever site of one amorphous patch its own search chose, so a difference from another member can be that of their sites.", "r²SCAN+rVV10": -1.94, "CCSD(T) on a cluster": -1.95, "HSE06-D3(BJ)": -1.87, "rev-vdW-DF2": -1.86, "RPBE": -1.32, "ωB97M-V on a cluster": -1.92}, {"member": "amorphous Si₃N₄ with 4.3 NH₂ and 4.3 NH per nm²", "note": "It lies at whichever site of one amorphous patch its own search chose, so a difference from another member can be that of their sites.", "r²SCAN+rVV10": -1.76, "HSE06-D3(BJ)": -1.83, "rev-vdW-DF2": -1.64, "RPBE": -0.83}, {"member": "chlorinated α-Al₂O₃(0001), with 5.1 terminal Cl and 5.1 bridging OH per nm²", "r²SCAN+rVV10": -1.42, "HSE06-D3(BJ)": -1.35, "rev-vdW-DF2": -1.25, "RPBE": 0.28}, {"member": "dried amorphous SiO₂, with strained, exposed Si and 1.4 free OH per nm²", "note": "It lies at whichever site of one amorphous patch its own search chose, so a difference from another member can be that of their sites.", "r²SCAN+rVV10": -1.72, "CCSD(T) on a cluster": -1.76, "HSE06-D3(BJ)": -1.7, "rev-vdW-DF2": -1.63, "RPBE": -0.84, "ωB97M-V on a cluster": -1.72}, {"member": "hydroxylated MgO(111), with 13.1 bridging OH per nm²", "r²SCAN+rVV10": -1.45, "HSE06-D3(BJ)": -1.55, "rev-vdW-DF2": -1.28, "RPBE": -0.59}, {"member": "hydroxylated monoclinic HfO₂(001), with 7.6 bridging OH per nm²", "r²SCAN+rVV10": -2.2, "HSE06-D3(BJ)": -2.15, "rev-vdW-DF2": -1.93, "RPBE": -1.05}, {"member": "hydroxylated monoclinic ZrO₂(-111), with 4.5 bridging OH per nm²", "r²SCAN+rVV10": -2.19, "HSE06-D3(BJ)": -2.22, "rev-vdW-DF2": -1.99, "RPBE": -1.27}, {"member": "hydroxylated monoclinic ZrO₂(001), with 7.5 bridging OH per nm²", "note": "In RPBE another of its products lies lower.", "r²SCAN+rVV10": -2.16, "HSE06-D3(BJ)": -2.12, "rev-vdW-DF2": -1.9, "RPBE": -1.02}, {"member": "hydroxylated α-Al₂O₃(0001), with 5.1 terminal OH and 5.1 bridging OH per nm²", "note": "Its own record lists a doubt.", "r²SCAN+rVV10": -2.5, "HSE06-D3(BJ)": -2.47, "rev-vdW-DF2": -2.32, "RPBE": -1.72}, {"member": "α-cristobalite SiO₂(101) with 2.4 OSiMe₃ and 2.4 OH per nm²", "r²SCAN+rVV10": -1.57, "HSE06-D3(BJ)": -1.53, "rev-vdW-DF2": -1.45, "RPBE": -0.41}, {"member": "α-cristobalite SiO₂(101) with 4.9 NH₂ per nm²", "r²SCAN+rVV10": -1.42, "HSE06-D3(BJ)": -1.38, "rev-vdW-DF2": -1.26, "RPBE": -0.64}, {"member": "β-Si₃N₄(0001) with 6.0 OH and 6.0 NH per nm²", "note": "In RPBE another of its products lies lower.", "r²SCAN+rVV10": -1.56, "HSE06-D3(BJ)": -1.55, "rev-vdW-DF2": -1.51, "RPBE": -1.0}], "agreement": {"margin": 0.03, "all methods but CCSD(T) on a cluster and RPBE and ωB97M-V on a cluster": {"on_each_member's_sign": {"agree": 20, "disagree": 0}, "on_each_pair's_order": {"agree": 163, "disagree": 5, "too_close_to_tell": 22}}, "all methods": {"on_each_member's_sign": {"agree": 19, "disagree": 1}, "on_each_pair's_order": {"agree": 132, "disagree": 34, "too_close_to_tell": 24}}, "HSE06-D3(BJ) against r²SCAN+rVV10": {"on_each_member's_sign": {"agree": 20, "disagree": 0}, "on_each_pair's_order": {"agree": 168, "disagree": 2, "too_close_to_tell": 20}, "mean_difference": -0.008, "mean_absolute_difference_as_percent_of_the_mean_size": 3.7, "mean_absolute_difference_in_changes_between_members_as_percent_of_their_mean_size": 19.8}, "rev-vdW-DF2 against r²SCAN+rVV10": {"on_each_member's_sign": {"agree": 20, "disagree": 0}, "on_each_pair's_order": {"agree": 169, "disagree": 2, "too_close_to_tell": 19}, "mean_difference": 0.139, "mean_absolute_difference_as_percent_of_the_mean_size": 8.0, "mean_absolute_difference_in_changes_between_members_as_percent_of_their_mean_size": 21.0}, "RPBE against r²SCAN+rVV10": {"on_each_member's_sign": {"agree": 19, "disagree": 1}, "on_each_pair's_order": {"agree": 136, "disagree": 30, "too_close_to_tell": 24}, "mean_difference": 0.864, "mean_absolute_difference_as_percent_of_the_mean_size": 50.1, "mean_absolute_difference_in_changes_between_members_as_percent_of_their_mean_size": 75.6}, "ωB97M-V on a cluster against r²SCAN+rVV10": {"on_each_member's_sign": {"agree": 8, "disagree": 0}, "on_each_pair's_order": {"agree": 26, "disagree": 0, "too_close_to_tell": 2}, "mean_difference": -0.0112, "mean_absolute_difference_as_percent_of_the_mean_size": 1.9, "mean_absolute_difference_in_changes_between_members_as_percent_of_their_mean_size": 11.0}, "CCSD(T) on a cluster against r²SCAN+rVV10": {"on_each_member's_sign": {"agree": 7, "disagree": 0}, "on_each_pair's_order": {"agree": 19, "disagree": 0, "too_close_to_tell": 2}, "mean_difference": -0.05, "mean_absolute_difference_as_percent_of_the_mean_size": 3.3, "mean_absolute_difference_in_changes_between_members_as_percent_of_their_mean_size": 9.6}}}]}